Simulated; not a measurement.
{"formula": "NaTl2Rh3O8", "space_group": "R3m", "property": "Bader charges", "method": {"name": "r²SCAN, with Bader's analysis of the density", "program": "our DFT code", "known_error": "In our tests on over 100 crystals, our DFT code's and VASP's mean charges of an element differed by 0.01 e in the median, and by about 0.3 e at most, in perchlorates, where our DFT code's match a calculation with all the electrons."}, "notes": ["Sites are numbered by element in the order of the structure's list, and are given only where an element's atoms differ by 0.05 e or more.", "A Bader charge is not an oxidation state: in a salt it's usually smaller, and in an alloy it also counts how the atoms share the space.", "Our own script averages the atoms' charges, and gives any maximum of the density on a bond between two like atoms of a non-metal or metalloid to those atoms.", "Electrons between the atoms, as in an electride, count as an atom's unless the density has a maximum there.", "The values leave out spin–orbit coupling."], "caution": "The crystal's structure or ground state is in some doubt; see the notes after the results.", "values": {"mean_charges_e": {"Na": 0.88, "Tl": 1.32, "Rh": 1.44, "O": -0.98}, "charges_of_unlike_sites_e": {"Tl1": 1.21, "Tl2": 1.42, "O1": -0.93, "O2": -0.96, "O3": -0.99, "O4": -0.99}, "mean_basin_volumes_Å3": {"Na": 9.0, "Tl": 20.6, "Rh": 12.0, "O": 12.3}}, "structure": {"cell": {"a": 6.234, "c": 16.488}, "sites": [["Na", "3a", 0, 0, 0], ["Tl", "3a", 0, 0, 0.2517], ["Tl", "3a", 0, 0, 0.6282], ["Rh", "9b", 0.1697, 0.8303, 0.4587], ["O", "3a", 0, 0, 0.3989], ["O", "3a", 0, 0, 0.8547], ["O", "9b", 0.1495, 0.8505, 0.7272], ["O", "9b", 0.1866, 0.8134, 0.1927]], "relaxed_in": "r²SCAN", "starting_structure": "a calculated one from the Alexandria database"}, "ground_state": {"method": "r²SCAN", "program": "our DFT code", "energy_above_hull_meV_per_atom": 44, "magnetic_order": "none"}, "notes_on_the_results": {"notes": ["The remaining notes are on the crystal's structure and ground state.", "The ground state's bands, in r²SCAN, touch or overlap only slightly, and that functional can close a real gap.", "Spin–orbit coupling takes the ground state's density of states at the Fermi level from 0.09 to 0.06 per eV per atom."]}, "run_times": {"this_property": ["Our DFT code, r²SCAN single point with Bader charges (14 atoms, 448 k-points): 60 s on 4 vCPUs (Intel Xeon)."]}}